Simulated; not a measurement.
{"formula": "Cs2CaMgSb2", "space_group": "P-4m2", "property": "band gap", "method": {"name": "HSE06, without phonons or spin–orbit coupling, but for the values that name the coupling", "program": "dft", "known_error": "In our tests on 150 semiconductors to which it gave 1 to 4 eV, HSE06 missed the measured gap by 0.3 eV on average, and was up to about 1 eV too narrow in ionic ones."}, "notes": ["The change that spin–orbit coupling makes to the gap is from HSE06 made self-consistent with it.", "In our tests on 16 gaps under 4 eV, HSE06 with the coupling was 0.2 eV narrower than measured on average, and it can be 1 eV narrower in an ionic crystal."], "values": {"band_gap_eV": 1.81, "gap_type": "indirect", "valence_top_at": "Z", "conduction_bottom_at": "Γ", "least_direct_gap_eV": 1.9, "least_direct_gap_at": "Γ", "band_gap_with_spin_orbit_eV": 1.61, "least_direct_gap_with_spin_orbit_eV": 1.72}, "structure": {"cell": {"a": 5.147, "c": 8.84}, "sites": [["Cs", "2g", 0, 0.5, 0.3624], ["Ca", "1a", 0, 0, 0], ["Mg", "1b", 0.5, 0.5, 0], ["Sb", "2g", 0, 0.5, 0.8134]], "relaxed_in": "r²SCAN+rVV10", "starting_structure": "a calculated one from the Open Quantum Materials Database"}, "ground_state": {"method": "r²SCAN+rVV10", "program": "dft", "energy_above_hull_meV_per_atom": 7, "band_gap_eV": 1.58, "band_gap_with_spin_orbit_eV": 1.41, "magnetic_order": "none"}, "run_times": {"this_property": ["HSE06 single point with band energies, 2 runs (6 atoms): 12 s (18 k-points, bands at 1 k-point) and 13 s (75 k-points, bands at 6 k-points) on 16 vCPUs.", "HSE06+SOC single point with band energies (6 atoms, 18 k-points, bands at 1 k-point): 56 s on 16 vCPUs (Intel Xeon).", "Together these used 22 vCPU-minutes."]}}